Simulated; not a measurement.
{"material": "perovskite SrTiO₃ with 1 Mg for Ti and 2 La for Sr in 4 formula units, in the lowest arrangement found, stress-free", "wanted": "its permittivity, soft modes and gap, as a capacitor's dielectric", "series": ["perovskite SrTiO₃ with n times 1 Mg for Ti and 2 La for Sr, in the lowest arrangement found, stress-free: the share changes", "perovskite SrTiO₃ with 1 Mg for Ti in 4 formula units, made neutral, in the lowest arrangement found, stress-free: what makes it neutral changes", "perovskite SrTiO₃ with 1 M for Ti and 2 La for Sr in 4 formula units, in the lowest arrangement found, stress-free: M changes"], "method": "Plane-wave PAW DFT in VASP 6.6.1 (a patched build, r10), at 0 K and without spin, in a neutral periodic cell, Sr₂La₂Ti₃MgO₁₂. It has a cutoff of 600 eV, mostly the GW potentials, a correction for Pulay stress, and 16 k-points, moved a quarter of a step off Γ. The learned potential PET-MAD relaxed all 3 distinct arrangements of the added and missing atoms. It then searched for distortions from 40 shaken starts, and PBEsol relaxed its lowest 3 minima and went on from the lowest. As the cell repeats, its added La and Mg atoms form endless sheets of sites under 4 Å apart. Each functional relaxed the atoms and the lattice itself, and went on downhill wherever a vibration at Γ was unstable, alone or with a strain, whose stiffness was taken from the learned potential. So only distortions with this cell's period were tried. Force constants are by central differences: along all 57 directions in PBEsol, and along the soft and polar ones (13 in r²SCAN+rVV10 and 16 in the LDA) in the others, with PBEsol's between the rest. Optical permittivities and Born charges are by perturbation theory, which VASP doesn't have for meta-GGAs. So each permittivity that is labelled r²SCAN+rVV10 has that functional's structure and forces, but PBEsol's optical part and Born charges on that structure. For fields of 1 MV/cm, the atoms are relaxed at fixed strain under the field's forces on their zero-field Born charges, with the symmetry that the field leaves. Gaps are on a finer mesh through Γ. A hybrid's is for the r²SCAN+rVV10 structure, as PBEsol's gap there plus the hybrid's change from it on a coarse mesh. The dielectric-dependent hybrid is PBE0 with its share of exact exchange set to 1 over PBEsol's mean optical permittivity there.", "definitions": "Permittivities are relative and at fixed strain, for one domain with classical ions at 0 K, and have no part from moving walls, hopping defects or carriers. a, b and c are the conventional axes of the ideal perovskite structure, as this cell deforms them. Where it shears them, values along a, b and c are along the three perpendicular directions that lie nearest to them. A mean is a third of the trace. A numerical range is for every force constant being 0.1 eV/Å² stiffer or softer, and a permittivity is given as over a value where a direction that carries a dipole is too flat to resolve. The permittivity between two fields is the change in electric displacement over the change in field, each applied to the relaxed cell. An axis's soft mode is the lowest transverse vibration that gives at least a tenth of the ions' permittivity along it, or else the one that gives most. Where several give about a tenth, a slight change in the forces can change which that is. A negative frequency is an imaginary one. A polar distortion is one that allows a polarisation which the ions on their ideal sites wouldn't, and may be only a dopant's off-centring. Shifts are from the nearest ideal sites, less the anions' mean shift. Their polarisation has no part from the electrons, and includes that of the atoms that move around a dopant or vacancy, which isn't ferroelectricity. Space groups hold within 0.012 Å, and coordinations are Hoppe's effective ones. A cell's framework is the bonds of the cations on Ti's sites, up to 1.3 times each one's mean length. The cell counts as its phase while it keeps most of the ideal framework's bonds, gains few others, and keeps roughly its shape, so it may be tilted, distorted, or rebuilt around a dopant.", "known_errors": ["Against measurements, where the first method is judged by marks that were set beforehand. In these checks alone, a cell with any polar distortion counts as having a 1/ε of 0, since none of the measured crystals is ferroelectric.", "1/ε of titanates and KTaO₃ at room temperature, in r²SCAN+rVV10, PBEsol and the LDA: 5 values are off by a mean 46%, 61% and 32%, or with signs −43%, −61% and −12% (mark 20%). That misses. Scored again afterwards, with each polar cell's own permittivity: 5 values are off by a mean 36%, 42% and 32%, or with signs −33%, −41% and −12%.", "1/ε of rutile, titanates and BaZrO₃ under 50 K, in r²SCAN+rVV10, PBEsol and the LDA: 6 values are off by a mean 32%, 49% and 31%, or with signs −27%, −49% and −2.7% (mark 20%). That misses.", "1/ε between undoped oxides or their axes, in r²SCAN+rVV10, PBEsol and the LDA: 20 changes are off by 23%, 24% and 26% of their mean size (mark 50%); the sign is right in 20, 20 and 20 of 20 (mark 80%). That passes. Scored again afterwards, with each polar cell's own permittivity: 20 changes are off by 24%, 26% and 26% of their mean size; the sign is right in 20, 19 and 20 of 20.", "1/ε with doping or alloying, in rutile, perovskites and MgO, where Al in rutile has only a sign, in r²SCAN+rVV10, PBEsol and the LDA: 7 changes are off by 132%, 122% and 136% of their mean size (mark 50%); the sign is right in 8, 5 and 7 of 10 (mark 80%). That misses. Scored again afterwards, with each polar cell's own permittivity: 7 changes are off by 62%, 72% and 63% of their mean size; the sign is right in 8, 6 and 7 of 10.", "Whether a crystal, alloy or strained film is ferroelectric when cold, in r²SCAN+rVV10, PBEsol and the LDA: it's right in 17, 15 and 17 of 19 (mark 80%). That passes.", "SrTiO₃'s permittivity between ±1 MV/cm at room temperature, from a fit that is probably extrapolated, and which of two directions in rutile a field lowers more, in r²SCAN+rVV10, PBEsol and the LDA: 1 value is off by 39%, 54% and 17%, or with signs 39%, 54% and 17% (mark 30%); the sign is right in 1, 1 and 1 of 1 (mark 100%). That misses.", "Undoped oxides' soft modes at room temperature, in r²SCAN+rVV10, PBEsol and the LDA: 11 values are off by a mean 17%, 27% and 15%, or with signs −14%, −27% and −9% (mark 15%). That misses.", "Undoped oxides' lattice constants at room temperature, in r²SCAN+rVV10, PBEsol and the LDA: 12 values are off by a mean 0.2%, 0.3% and 1.2%, or with signs −0.2%, −0.3% and −1.2% (mark 0.5%). That passes.", "Undoped oxides' optical permittivity, which for the first method is PBEsol's on its structure, in r²SCAN+rVV10, PBEsol and the LDA: 7 values are off by a mean 15%, 16% and 15%, or with signs 15%, 16% and 15% (mark 10%). That misses.", "Undoped oxides' gaps, mostly optical ones, in HSE06, the dielectric-dependent hybrid, r²SCAN+rVV10, PBEsol and the LDA: 18 values are off by a mean 8%, 6%, 29%, 42% and 40%, or with signs −2.6%, 3.0%, −29%, −42% and −40% (mark 10%); 11 changes are off by 38%, 20%, 38%, 48% and 43% of their mean size (mark 50%); the sign is right in 10, 11, 10, 9 and 10 of 11 (mark 80%). That passes.", "Undoped SrTiO₃ is slightly ferroelectric here in r²SCAN+rVV10 and PBEsol, but not in the LDA, so a change that undoes this can raise its permittivity. The real crystal isn't polar even when cold, because of its ions' quantum motion, which is left out here.", "A ferroelectric cell's permittivity is that of one frozen domain. So a dopant or strain that makes it more polar can lower it here, and yet raise it at room temperature, by bringing the Curie point nearer. No such permittivity has a check against measurements.", "A finer k-mesh moved a soft mode's force constant by up to 0.1 eV/Å² in rutile, anatase and SrTiO₃, which is about 3% of a permittivity of 100, and 30% of one of 1,000. Equivalent axes can differ by as much. Four cases were repeated whole on finer meshes, which moved their gaps by under 1%.", "In the first 63 repeats in Quantum ESPRESSO, with other potentials, PBEsol's 1/ε differed by a median 3%. Soft crystals differed more: KTaO₃'s permittivity was about 330 here and 2,500 there, and BaO's 109 and 75.", "A doped cell is one arrangement, and not an average over them. So the arrangement, and the cell's shape, can decide the sign of a change, and of a trend with the share.", "The learned potential slightly favours polar forms. Of the first 135 cells that were searched again from another seed, two ended lower, by 1 and 4 meV per formula unit. "], "doubts": ["Some of these results are doubtful; see the notes after them."], "static_permittivity_along_a_b_c": {"r²SCAN+rVV10": [79.4, 136, 57.0], "PBEsol": [60.3, 151, 59.5], "LDA": [71.4, 96.4, 53.3]}, "mean_static_permittivity": {"r²SCAN+rVV10": 90.7, "PBEsol": 90.1, "LDA": 73.7}, "principal_static_permittivities": {"r²SCAN+rVV10": [56.5, 72.9, 143], "PBEsol": [58.3, 60.9, 151], "LDA": [53.0, 68.1, 99.9]}, "optical_permittivity_along_a_b_c": {"PBEsol on the r²SCAN+rVV10 structure": [5.58, 5.67, 5.51], "PBEsol": [5.52, 5.63, 5.49], "LDA": [5.6, 5.68, 5.53]}, "along b (the most polarisable axis in PBEsol)": {"static_permittivity's_numerical_range": {"r²SCAN+rVV10": [125, 150], "PBEsol": [139, 165], "LDA": [91.6, 102]}, "permittivity_between_fields_of_±1_MV_per_cm": {"r²SCAN+rVV10": 116, "PBEsol": 107, "LDA": 86.6}, "polarisation_gained_in_each_field_uC_per_cm2": {"r²SCAN+rVV10": [9.65, 10.72], "PBEsol": [8.7, 10.0], "LDA": [7.29, 7.87]}, "energy_stored_in_each_field_J_per_cm3": {"r²SCAN+rVV10": [4.28, 5.55], "PBEsol": [3.69, 4.26], "LDA": [3.39, 3.75]}}, "soft_mode_along_a_b_c_per_cm": {"r²SCAN+rVV10": [69, 101, 149], "PBEsol": [137, 90, 143], "LDA": [139, 112, 150]}, "its_share_of_the_ions'_permittivity": {"r²SCAN+rVV10": [0.11, 0.54, 0.4], "PBEsol": [0.14, 0.73, 0.26], "LDA": [0.21, 0.32, 0.36]}, "the_cell's_lowest_and_highest_optical_vibration_per_cm": {"PBEsol": [67, 774]}, "gap_eV": {"r²SCAN+rVV10": 2.5, "PBEsol": 2.2, "LDA": 2.08, "HSE06": 3.65, "dielectric-dependent hybrid": 3.75}, "dielectric-dependent_hybrid's_share_of_exact_exchange": 0.179, "space_group": {"r²SCAN+rVV10": "P1, with a polar distortion", "PBEsol": "P1, with a polar distortion", "LDA": "P1, with a polar distortion"}, "a_b_c_A": {"r²SCAN+rVV10": [3.91, 3.912, 3.911], "PBEsol": [3.91, 3.901, 3.907], "LDA": [3.869, 3.869, 3.868]}, "angles_deg": {"r²SCAN+rVV10": [89.9, 89.9, 90.3], "PBEsol": [90.0, 89.9, 90.1], "LDA": [90.0, 89.9, 90.3]}, "volume_per_formula_unit_A3": {"r²SCAN+rVV10": 59.82, "PBEsol": 59.6, "LDA": 57.9}, "mean_polar_shift_of_Ti_along_a_b_c_A": {"r²SCAN+rVV10": [0.047, -0.01, 0.022], "PBEsol": [0.062, 0.002, 0.027], "LDA": [0.041, 0.0, 0.019]}, "polarisation_of_the_ions'_shifts_by_formal_charges_uC_per_cm2": {"r²SCAN+rVV10": 9.1, "PBEsol": 11.5, "LDA": 8.7}, "mean_angle_at_the_anions_that_join_octahedra_deg": {"r²SCAN+rVV10": 163.4, "PBEsol": 161.1, "LDA": 161.8}, "what_explains_them_in_r²SCAN+rVV10": {"by_element": {"Sr": {"mean_bond_A": 2.714, "shortest_bond_A": 2.503, "coordination": 10.0, "largest_shift_A": 0.07, "mean_PBEsol_born_charge_along_a_b_c_e": [2.55, 2.59, 2.77]}, "La": {"mean_bond_A": 2.622, "shortest_bond_A": 2.41, "coordination": 9.5, "largest_shift_A": 0.15, "mean_PBEsol_born_charge_along_a_b_c_e": [4.35, 4.47, 3.81]}, "Ti": {"mean_bond_A": 1.948, "shortest_bond_A": 1.852, "coordination": 5.8, "largest_shift_A": 0.08, "mean_PBEsol_born_charge_along_a_b_c_e": [5.97, 6.12, 5.95]}, "Mg": {"mean_bond_A": 2.038, "shortest_bond_A": 2.019, "coordination": 6.0, "largest_shift_A": 0.04, "mean_PBEsol_born_charge_along_a_b_c_e": [2.5, 2.48, 2.62]}, "O": {"largest_shift_A": 0.36, "mean_PBEsol_born_charge_along_a_b_c_e": [-2.85, -2.91, -2.8]}}, "framework's_bonds": {"ideal": 24, "lost": 0, "new": 0}, "valence_edge": {"over_the_mean_potential_at_the_oxygen_cores_eV": 121.99, "elements'_shares": {"O": 0.95}}, "conduction_edge": {"over_the_mean_potential_at_the_oxygen_cores_eV": 124.49, "elements'_shares": {"Ti": 0.93, "O": 0.05}}}, "changes": {"from": "perovskite SrTiO₃, stress-free", "1000 over the mean static permittivity": {"r²SCAN+rVV10": 9.5, "PBEsol": 8.0, "LDA": 12.1, "methods_agree_on_the_sign": "yes"}, "the permittivity between fields of ±1 MV/cm along the most polarisable axis": {"r²SCAN+rVV10": -123.0, "PBEsol": -160.0, "LDA": -108.4, "methods_agree_on_the_sign": "yes"}, "the gap, in eV": {"r²SCAN+rVV10": 0.12, "PBEsol": 0.08, "LDA": 0.1, "HSE06": 0.16, "dielectric-dependent hybrid": 0.33, "methods_agree_on_the_sign": "yes"}}, "r²SCAN+rVV10_structure": {"cell_A": [[3.901, 3.902, 0.005], [3.92, -3.922, 0.002], [-0.007, -0.004, -7.821]], "fractional_positions": {"Sr": "0.9913 0.9950 0.5071; 0.4925 0.5066 0.5060", "La": "0.0163 0.0045 0.9876; 0.5113 0.5033 0.9872", "Ti": "0.0007 0.5027 0.7417; 0.0034 0.5081 0.2502; 0.5047 0.0048 0.2542", "Mg": "0.5013 0.0006 0.7479", "O": "0.9972 0.4462 0.4973; 0.0008 0.5599 0.0056; 0.2560 0.2678 0.7874; 0.5072 0.0505 0.4888; 0.2629 0.2657 0.2146; 0.4839 0.9359 0.0093; 0.2312 0.7532 0.7299; 0.2286 0.7624 0.2777; 0.7700 0.2433 0.7917; 0.7424 0.7273 0.7360; 0.7659 0.2332 0.2092; 0.7323 0.7288 0.2706"}}, "notes_on_the_results": {"doubts": ["In r²SCAN+rVV10, PBEsol and the LDA the cell is polar, so its permittivity may be a frozen ferroelectric's, and far from that at room temperature."]}, "run_times": ["a search with the learned potential PET-MAD (20 atoms): 148 s on 16 vCPUs (AMD EPYC).", "PBEsol relaxation in VASP, 4 runs (20 atoms): 176 to 469 s each on 16 vCPUs (AMD EPYC, Intel Xeon).", "PBEsol forces on displaced atoms in VASP, 7 runs (20 atoms): 784 to 1,914 s each on 16 vCPUs (AMD EPYC).", "r²SCAN+rVV10 relaxation in VASP (20 atoms): 880 s on 16 vCPUs (AMD EPYC).", "PBEsol permittivity and Born charges by perturbation theory in VASP, 2 runs (20 atoms): 708 to 826 s each on 16 vCPUs (AMD EPYC).", "r²SCAN+rVV10 forces on displaced atoms in VASP, 5 runs (20 atoms): 719 to 1,005 s each on 16 vCPUs (AMD EPYC, Intel Xeon).", "r²SCAN+rVV10 relaxation under constant forces in VASP, 5 runs (20 atoms): 523 to 1,982 s each on 16 vCPUs (AMD EPYC, Intel Xeon).", "r²SCAN+rVV10 levels on a fine mesh in VASP (20 atoms): 292 s on 16 vCPUs (Intel Xeon).", "PBEsol relaxation under constant forces in VASP, 2 runs (20 atoms): 262 to 300 s each on 16 vCPUs (AMD EPYC, Intel Xeon).", "PBEsol levels on a fine mesh in VASP, 2 runs (20 atoms): 146 to 195 s each on 16 vCPUs (AMD EPYC).", "LDA relaxation in VASP (20 atoms): 213 s on 16 vCPUs (AMD EPYC).", "LDA forces on displaced atoms in VASP, 4 runs (20 atoms): 238 to 724 s each on 16 vCPUs (AMD EPYC).", "LDA permittivity and Born charges by perturbation theory in VASP (20 atoms): 715 s on 16 vCPUs (AMD EPYC).", "LDA relaxation under constant forces in VASP, 2 runs (20 atoms): 270 to 418 s each on 16 vCPUs (AMD EPYC).", "LDA levels on a fine mesh in VASP (20 atoms): 204 s on 16 vCPUs (AMD EPYC).", "HSE06 single point in VASP (20 atoms): 366 s on 32 vCPUs (Intel Xeon).", "dielectric-dependent hybrid single point in VASP (20 atoms): 338 s on 32 vCPUs (Intel Xeon)."]}